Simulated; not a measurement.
{"formula": "La3ZnSi2", "space_group": "Pnma", "property": "orbital make-up of the electronic states", "method": {"name": "r²SCAN, with Löwdin's projections of the states", "program": "our DFT code", "known_error": "In our tests on 61 crystals, our DFT code and VASP agreed within 0.05 eV on a centre and 1 point on a share nine times in ten, but another choice of orbitals often changes a share by 10 to 60% of itself, and typically moves a centre by 0.1 eV, or by 0.3 for an early metal's d and 0.7 for a metal's p."}, "notes": ["Our DFT code projects the states on free atoms' orbitals, made orthogonal by Löwdin's method, and our own script averages over energy, so counts and shares are approximate.", "A shell's centre is the mean energy of the middle 80% of its filled states, over all its element's atoms, and its marks are the means around their 10% and 90% points. Its count includes its share of the bonds, so a formally empty shell has one too.", "In our tests against measurement (in arXiv:1505.05245 and arXiv:2007.11150), r²SCAN put the d states of Zn and Cd 1.6 to 3.2 eV too high.", "Energies are from the Fermi level, and states are counted down to −12 eV, or −17 for La 5d, Zn 3d and Si 3p. A shell may have gaps between its marks, so its centre is a mean and needn't be a level. Weight in a distant band can pull a mark far out, and the centre too.", "Densities of states are of both spins, and are converged to about 5%, except beside narrow peaks and in dips. Those at the Fermi level are averaged over about 0.1 eV, so beside a steep edge they take in its tail.", "The rest of the states lies in shells that aren't named, such as most elements' outer s, or in no orbital, as between the atoms. Most metals' empty p shells aren't projected on, so their neighbours' counts and shares take in part of that weight.", "The d shell of La is wide enough to take in part of the neighbours' states, so its weight in the filled states and at the Fermi level can be too high.", "The f shell of La is empty in the free atom, so its count is mixed in from other states, and its weight in the filled states and at the Fermi level depends much on the projection.", "The remaining notes are on the crystal's structure and ground state.", "r²SCAN can give a metal moments that are too large, or that the real one lacks, and can choose the wrong order."], "structure": {"cell": {"a": 12.232, "b": 4.31, "c": 12.124}, "sites": [["La", "4c", 0.0609, 0.25, 0.1161], ["La", "4c", 0.1945, 0.25, 0.797], ["La", "4c", 0.3786, 0.25, 0.0643], ["Zn", "4c", 0.1371, 0.25, 0.362], ["Si", "4c", 0.3022, 0.25, 0.4872], ["Si", "4c", 0.4635, 0.25, 0.8195]], "relaxed_in": "r²SCAN", "starting_structure": "a calculated one from the Alexandria database"}, "values": {"filled_shells": {"La 5d": {"electrons_per_atom": 2.2, "centre_eV": -1.72, "lower_mark_eV": -6.0, "upper_mark_eV": -0.3}, "La 4f": {"electrons_per_atom": 0.1, "centre_eV": -1.31, "lower_mark_eV": -4.4, "upper_mark_eV": -0.3}, "Zn 3d": {"electrons_per_atom": 9.9, "centre_eV": -7.49, "lower_mark_eV": -8.0, "upper_mark_eV": -7.0}, "Si 3p": {"electrons_per_atom": 3.2, "centre_eV": -1.86, "lower_mark_eV": -3.9, "upper_mark_eV": -0.9}}, "states_at_the_fermi_level_per_eV_per_atom": 0.47, "mean_states_per_eV_per_atom_in_ranges_from_the_fermi_level": {"−1.5 to 0 eV": 0.75, "−0.3 to 0 eV": 0.51, "0 to 0.3 eV": 0.59, "0 to 1.5 eV": 0.77}, "shares_at_the_fermi_level_percent": {"La 5d": 70, "Si 3p": 9, "La 4f": 6, "the rest": 15}, "states_at_the_fermi_level_per_eV_per_atom_of_its_element": {"La 5d": 0.66, "La 4f": 0.056, "Zn 3d": 0.011, "Si 3p": 0.12}}, "ground_state": {"method": "r²SCAN", "program": "our DFT code", "energy_above_hull_meV_per_atom": 22, "magnetic_order": "ferromagnetic"}, "notes_on_the_results": {"notes": ["Within 1.5 eV of the Fermi level the density of states, per eV and atom and averaged over about 0.1 eV, is highest (1.27) at the upper end of that range. Within 1.5 eV of the Fermi level it is lowest (0.30) at −0.80 eV."]}, "run_times": {"this_property": ["Our DFT code, r²SCAN single point with density of states (24 atoms, 72 k-points, 540-point k-mesh for the density of states, spin-polarised): 7.3 min on 16 vCPUs (AMD EPYC)."]}}